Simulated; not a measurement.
{"formula": "LiTlMnCl6", "space_group": "P312", "property": "electric field gradients and quadrupole couplings", "method": {"name": "r²SCAN+U+rVV10 (U = 1.7 eV on Mn)", "program": "dft", "known_error": "In our tests on 74 crystals, none a known magnet or with a U, 83 quadrupole couplings lay typically 10% from the measured ones, but small ones can be far off, and in four salts with nearly degenerate d orbitals Fe's Mössbauer splittings were mostly 1.6 to 3 times too large."}, "notes": ["The gradients are for atoms at rest. Vzz is the tensor's principal value of largest size. A coupling is the size of eQVzz/h, for the isotope's tabulated quadrupole moment Q (Stone, IAEA, INDC(NDS)-0833, 2021).", "Spin–orbit coupling is left out, which can move the gradients at and beside Tl. In our tests it moved some heavy elements' by next to nothing, and Bi's in Bi₂Se₃ by over half.", "We haven't compared a gradient at Tl with measurement, so the known error doesn't cover it.", "The gradients are those of the magnetic state, whose order, uneven filling of the orbitals or slight distortion can give a site a gradient or an asymmetry that the structure's symmetry forbids. Where it makes a site's atoms differ, the largest is given. An NQR line leaves out the hyperfine field of that order, which would split it.", "The remaining notes are on the crystal's structure and ground state.", "In our tests on five chlorides and bromides, the gap in r²SCAN with a U was up to 1.5 eV too narrow.", "r²SCAN+U+rVV10 can choose the wrong magnetic order, or give one to a crystal that really has none."], "values": {"sites": {"Li": {"Vzz_1e21_V_per_m2": -0.019, "asymmetry": 0.0, "isotope": "7Li", "quadrupole_coupling_size_MHz": 0.019, "highest_NQR_line_MHz": 0.009}, "Tl": {"Vzz_1e21_V_per_m2": 0.49, "asymmetry": 0.0}, "Mn": {"Vzz_1e21_V_per_m2": -0.145, "asymmetry": 0.0, "isotope": "55Mn", "quadrupole_coupling_size_MHz": 1.16, "highest_NQR_line_MHz": 0.347}, "Cl": {"Vzz_1e21_V_per_m2": 15.5, "asymmetry": 0.51, "Vzz_axis": "towards a neighbouring Tl", "isotope": "35Cl", "quadrupole_coupling_size_MHz": 30.7, "highest_NQR_line_MHz": 16.0}}}, "structure": {"cell": {"a": 6.332, "c": 5.768}, "sites": [["Li", "1a", 0, 0, 0], ["Tl", "1d", "1/3", "2/3", 0.5], ["Mn", "1e", "2/3", "1/3", 0], ["Cl", "6l", 0.3332, 0.0104, 0.7535]], "relaxed_in": "r²SCAN+U+rVV10 (U = 1.7 eV on Mn)", "starting_structure": "a calculated one from the Alexandria database"}, "ground_state": {"method": "r²SCAN+U+rVV10", "program": "dft", "energy_above_hull_meV_per_atom": 25, "magnetic_order": "antiferromagnetic"}, "notes_on_the_results": {"notes": ["By Löwdin's projections, Cl's p orbital along the axis of Vzz holds 1.68 electrons, and the two across it 1.92 each on average. These counts move charge from anions to cations, so they compare only between sites with like neighbours, and to about 0.03 electron. In our tests such counts followed large changes of a gradient, but not always those of about 10%."]}, "run_times": {"this_property": ["r²SCAN+U+rVV10 single point with electric field gradients (18 atoms, 96 k-points, spin-polarised): 10 s on 16 vCPUs (AMD EPYC).", "r²SCAN+U+rVV10 single point (18 atoms, 96 k-points, spin-polarised): 37 s on 16 vCPUs (Intel Xeon).", "Together these used 13 vCPU-minutes."]}}